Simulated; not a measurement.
{"formula": "BaCu2Ge2", "space_group": "P4/nmm", "property": "plasma frequency and Fermi velocity", "method": {"name": "r²SCAN", "program": "The DFT code and BoltzTraP2 26.3.1", "known_error": "In our tests on 28 metals, its plasma frequencies missed the measured ones by 13% in the median and were mostly too high, most of all in the magnets Fe and FeSn, at 1.7 and 2.6 times the measured."}, "notes": ["BoltzTraP2 interpolated the bands from 660 irreducible k-points. The sums over the Fermi surface are at 300 K, without spin–orbit coupling. The plasma frequency is Drude's, unscreened. All electrons are taken to have one mean free path λ, which isn't calculated. Correlations that make electrons heavier are left out."], "caution": "The crystal's structure or ground state is in some doubt; see the notes after the results.", "structure": {"origin_choice": 2, "cell": {"a": 4.372, "c": 10.475}, "sites": [["Ba", "2c", 0.25, 0.25, 0.2472], ["Cu", "2a", 0.75, 0.25, 0], ["Cu", "2c", 0.25, 0.25, 0.6214], ["Ge", "2b", 0.75, 0.25, 0.5], ["Ge", "2c", 0.25, 0.25, 0.8831]], "relaxed_in": "r²SCAN", "starting_structure": "a calculated one from the Open Quantum Materials Database"}, "values": {"plasma_frequency_eV": 5.02, "rms_fermi_velocity_1e5_m_per_s": 6.55, "resistivity_times_mean_free_path_1e-16_ohm_m2": 13.1, "lowest_plasma_frequency_eV": 3.38, "highest_plasma_frequency_eV": 5.67, "resistivity_times_mean_free_path_along_best_axis_1e-16_ohm_m2": 10.4, "resistivity_times_mean_free_path_along_worst_axis_1e-16_ohm_m2": 27.4}, "ground_state": {"method": "r²SCAN", "program": "dft", "energy_above_hull_meV_per_atom": 78, "magnetic_order": "none"}, "notes_on_the_results": {"notes": ["The plasma frequency is 5.67 eV in the ab plane and 3.38 along c, with a root mean square of 5.02. On their own k-mesh, these sums have 0.45 states per eV and atom at the Fermi level.", "The resistivity times λ is 10.4 × 10⁻¹⁶ Ω m² in the ab plane and 27.4 along c, with a harmonic mean of 13.1.", "The remaining notes are on the crystal's structure and ground state.", "Another structure of this formula, one built by analogy with a form of SrCu₂Ge₂, in space group I4/mmm, lies 40 meV per atom below the crystal."]}, "run_times": {"this_property": ["r²SCAN single point with band energies (10 atoms, 256 k-points, bands at 50 k-points): 20 s on 4 vCPUs (Intel Xeon).", "r²SCAN single point with band energies, 6 runs (10 atoms, 256 k-points): from 16 s (bands at 115 k-points) to 41 s (bands at 320 k-points) on 16 vCPUs (Intel Xeon), summing to 2.6 min.", "BoltzTraP2, band interpolation and Boltzmann transport, 4 runs (10 atoms): from 5 s (6 bands, 50 irreducible k-points) to 7 s (5 bands, 660 irreducible k-points) on 4 vCPUs (Intel Xeon), summing to 23 s.", "Together these used 45 vCPU-minutes."]}}